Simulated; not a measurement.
{"formula": "Hf2Pd4Au3", "space_group": "C2/m", "property": "Mössbauer parameters", "of": {"nucleus": "197Au"}, "method": {"name": "r²SCAN", "program": "dft", "known_error": "Those of linear gold(I) were 11 to 38% too small, and those of square-planar gold(III) up to 1.9 mm/s off, most of all where the measured one is near zero."}, "notes": ["Spin–orbit coupling is left out, which can move the gradients at and beside Hf and Au. In our tests it moved some heavy elements' by next to nothing, and Bi's in Bi₂Se₃ by over half.", "The line was fitted to shifts from −1.47 to +2.45 mm/s, so one outside that range may be further off."], "values": {"sites": {"Au1": {"isomer_shift_mm_per_s": null, "quadrupole_splitting_mm_per_s": -2.51, "Vzz_1e21_V_per_m2": -23.6, "asymmetry": 0.19, "Vzz_axis": "at 43° to its shortest bond (to Pd)"}, "Au2": {"isomer_shift_mm_per_s": null, "quadrupole_splitting_mm_per_s": -0.96, "Vzz_1e21_V_per_m2": -8.96, "asymmetry": 0.2, "Vzz_axis": "along a"}}}, "structure": {"cell": {"a": 9.009, "b": 4.031, "c": 8.632, "beta": 107.39}, "sites": [["Hf", "4i", 0.3304, 0, 0.7776], ["Pd", "4i", 0.0017, 0, 0.3255], ["Pd", "4i", 0.3333, 0, 0.1076], ["Au", "2a", 0, 0, 0], ["Au", "4i", 0.3349, 0, 0.4423]], "relaxed_in": "r²SCAN", "starting_structure": "a calculated one from the Alexandria database"}, "ground_state": {"method": "r²SCAN", "program": "dft", "energy_above_hull_meV_per_atom": 9, "magnetic_order": "none"}, "notes_on_the_results": {"notes": ["The parameters are for atoms at rest. Velocities are for the γ ray of 77.3 keV. The splitting has the sign of eQVzz, for the ground level's tabulated quadrupole moment Q of +547 mb (Stone, IAEA, INDC(NDS)-0833, 2021). A site's number counts its element's sites in the structure's order.", "At Au1 the isomer shift comes out as +3.56 mm/s.", "At Au2 the isomer shift comes out as +2.98 mm/s.", "By Löwdin's projections in the DFT code, Au1's d orbitals hold 9.59 electrons, and dxy + dx²−y² − (dxz + dyz)/2 − dz² is −0.06, with z along the axis of Vzz; Au2's d orbitals hold 9.61 electrons, and dxy + dx²−y² − (dxz + dyz)/2 − dz² is −0.03, with z along the axis of Vzz. These counts move charge from anions to cations, so they compare only between sites with like neighbours, and to about 0.03 electron. A positive imbalance makes Vzz more positive, but uneven p orbitals, which aren't counted, often outweigh it.", "The isomer shift is against a source in Pt, from the density at the nucleus by a straight line that is fitted to the measured shifts of 12 sites. It misses those by nearly a fifth of their range, so the shift isn't given as a value."]}, "run_times": {"this_property": ["r²SCAN single point with electric field gradients (9 atoms, 2,800 k-points): 1.7 min on 16 vCPUs (Intel Xeon).", "r²SCAN single point with electric field gradients on a coarser k-mesh as a check (9 atoms, 1,296 k-points): 35 s on 16 vCPUs (Intel Xeon).", "r²SCAN single point (9 atoms, 576 k-points): 19 s on 16 vCPUs (AMD EPYC).", "Together these used 42 vCPU-minutes."]}}